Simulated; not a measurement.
{"material": "amorphous Sn₅₃Zn₂₄Ga₂₃ oxide", "family": "amorphous oxide semiconductors", "design": {"base": "Sn", "second": "Ga", "second_percent": 23, "third": "Zn", "third_percent": 24, "fourth": null, "fourth_percent": 0}, "nominal_atomic_percent": {"Ga": 8.7, "O": 62.19, "Sn": 20.04, "Zn": 9.07}, "method": "One cell of this glass, which learned potentials quenched from the melt and DFT then relaxed. One cell's values scatter about the glass's. Springs kept the hot anions from pairing. So fast a quench leaves more disorder than a real glass has, and the composition may really crystallise or unmix. VASP then calculated the cells in r²SCAN+rVV10 at one k-point, without spin. A cell counts as relaxed if no force is over 0.15 eV/Å. A learned potential proposes how the ions follow a strain or a field, and directions in which it slides are pinned. That can leave one cell's modulus a fifth too high. The moduli are Voigt's averages, an upper bound. Neighbours are counted within 1.32 times the cation's usual distance to its three nearest anions, and their means are over the cations. The mean bond length averages each kind of bond's median. The formation energy is from the elements' crystals and molecules, whose runs had their own cutoff and k-meshes, with no correction. The electrons' responses are plain r²SCAN's. The spectrum is of independent electrons on a finer mesh, with the empty bands raised by HSE06's shift. Tauc's line is fitted where α is 30,000 to 200,000 per cm, and no gap is given where it ends well below the cells' lowest transitions. The index is at 633 nm, from ε∞ in a finite field, with that spectrum's dispersion.", "check_against_measurements": {"summary": "Against measurements on dense films and bulk glasses of oxides and oxynitrides, this method's mean error, and its root-mean-square error in a change, were: density 1% low and 5% (45 cases); Young's modulus 18% low and 21% (29 cases); index 1% high and 3% (34 cases); dielectric constant κ 3% low and 37% (76 cases); Tauc gap 13% low and 23% (31 cases, and 1 with no value). Over amorphous materials of all sorts, they were 1% high and 2% for 50 bond lengths, and 1% high and 13% for 53 coordination numbers. No formation energy or thermal conductivity was compared.", "properties": {"density": {"bar": "met", "least_change_taken_as_resolved": "12%"}, "Young's modulus": {"bar": "missed, with an error in a change of 21% (23% among films), against a bar of 11% and 64% for predicting no change", "least_change_taken_as_resolved": "26%"}, "refractive index": {"bar": "missed, with an error in a change of 4.1% among films, against a bar of 3.5% and 19% for predicting no change", "least_change_taken_as_resolved": "7%"}, "dielectric constant κ": {"bar": "missed, with an error in a change of 37% (45% among films), against a bar of 15% and 90% for predicting no change", "least_change_taken_as_resolved": "57%"}, "mean bond length": {"bar": "missed, with an error in a change of 2.7% among films, against a bar of 2% and 22% for predicting no change", "least_change_taken_as_resolved": "4%"}, "mean coordination number": {"bar": "missed, with an error in a change of 13% (15% among films), against a bar of 10% and 69% for predicting no change", "least_change_taken_as_resolved": "17%"}}}, "atoms_in_the_cell": {"Ga": 8, "O": 61, "Sn": 20, "Zn": 9}, "density_g_per_cm3": 6.224, "youngs_modulus_gpa": 119.123, "mean_coordination": 5.324, "mean_bond_length_angstrom": 2.029, "formation_energy_ev_per_atom": -1.751, "bulk_modulus_gpa": 103.735, "shear_modulus_gpa": 45.515, "failures": [], "structure_from_the_learned_potential": {"cubic_cell_side_angstrom": 10.643, "positions_angstrom": {"Ga": [[1.086, 5.395, 0.028], [9.341, 7.484, 9.916], [1.648, 7.424, 8.412], [7.176, 4.677, 2.421], [9.785, 7.355, 6.62], [6.123, 7.548, 10.097], [4.096, 8.362, 3.56], [7.581, 2.454, 4.436]], "O": [[7.762, 8.319, 10.502], [5.48, 7.496, 2.606], [4.77, 3.205, 0.447], [8.795, 2.72, 5.956], [1.235, 6.278, 6.635], [9.461, 2.087, 10.476], [3.872, 1.478, 5.185], [1.626, 2.881, 6.985], [0.03, 8.16, 5.13], [6.709, 0.981, 9.931], [7.696, 3.815, 8.609], [3.367, 2.234, 2.727], [10.121, 4.717, 1.305], [2.389, 6.109, 9.428], [3.299, 6.633, 4.09], [8.021, 0.864, 7.727], [1.074, 2.55, 1.553], [5.375, 1.882, 7.802], [0.963, 0.597, 4.512], [8.375, 3.8, 3.535], [5.403, 8.982, 4.891], [4.394, 10.193, 2.766], [6.921, 0.807, 5.111], [5.326, 4.682, 2.937], [4.896, 9.011, 10.051], [4.436, 4.385, 7.76], [2.051, 8.968, 9.778], [3.313, 0.61, 8.001], [6.935, 0.02, 1.722], [0.383, 3.359, 4.766], [5.969, 9.754, 7.463], [9.582, 0.539, 2.598], [10.377, 7.663, 8.406], [8.995, 5.718, 6.508], [9.536, 0.061, 5.632], [5.083, 6.099, 0.185], [1.723, 8.889, 7.217], [9.806, 10.071, 10.493], [7.957, 6.328, 2.577], [4.111, 0.677, 0.197], [9.814, 8.541, 2.365], [7.38, 3.599, 0.933], [3.04, 7.875, 1.789], [8.374, 5.904, 9.836], [6.145, 2.043, 3.056], [0.13, 7.005, 0.425], [8.098, 8.253, 6.872], [0.181, 5.644, 3.742], [3.757, 7.283, 6.724], [0.125, 4.378, 9.413], [3.461, 4.056, 5.374], [6.119, 6.832, 8.384], [2.751, 3.243, 9.509], [7.899, 9.149, 4.189], [2.644, 9.225, 4.387], [6.224, 3.33, 5.498], [0.139, 0.991, 7.839], [6.229, 6.383, 5.575], [1.479, 1.105, 10.106], [2.67, 4.898, 1.088], [1.889, 10.558, 1.838]], "Sn": [[7.141, 2.594, 7.232], [3.616, 2.528, 7.052], [9.94, 6.563, 2.259], [4.051, 6.104, 2.054], [2.074, 7.706, 5.506], [4.647, 3.074, 4.064], [8.961, 4.031, 10.302], [7.79, 10.101, 6.357], [4.009, 4.812, 9.669], [1.559, 10.422, 8.516], [2.754, 0.496, 3.681], [5.118, 0.171, 8.978], [3.263, 9.478, 0.69], [10.023, 9.741, 3.956], [5.668, 7.919, 6.731], [0.044, 1.735, 5.941], [6.284, 10.321, 3.563], [0.103, 0.856, 0.989], [2.906, 2.344, 0.688], [6.235, 1.881, 0.977]], "Zn": [[9.424, 4.687, 4.995], [7.68, 5.703, 7.936], [1.535, 4.562, 5.821], [8.672, 0.605, 9.471], [8.456, 9.558, 1.239], [0.879, 2.704, 8.899], [4.519, 5.529, 6.029], [0.376, 3.775, 2.85], [6.911, 7.293, 3.972]]}}, "structure_relaxed_by_dft": {"cubic_cell_side_angstrom": 10.625, "positions_angstrom": {"Ga": [[1.101, 5.373, 0.036], [9.339, 7.494, 9.918], [1.669, 7.415, 8.415], [7.161, 4.68, 2.411], [9.779, 7.337, 6.623], [6.116, 7.539, 10.106], [4.091, 8.336, 3.557], [7.574, 2.445, 4.422]], "O": [[7.749, 8.323, 10.497], [5.48, 7.47, 2.595], [4.779, 3.234, 0.417], [8.771, 2.72, 5.958], [1.22, 6.265, 6.639], [9.435, 2.077, 10.464], [3.871, 1.453, 5.171], [1.617, 2.858, 6.965], [0.025, 8.146, 5.119], [6.701, 0.976, 9.904], [7.667, 3.809, 8.609], [3.371, 2.223, 2.71], [10.099, 4.71, 1.304], [2.426, 6.094, 9.428], [3.3, 6.608, 4.103], [7.989, 0.856, 7.706], [1.077, 2.545, 1.557], [5.359, 1.874, 7.787], [0.959, 0.596, 4.514], [8.365, 3.803, 3.527], [5.397, 8.961, 4.885], [4.378, 10.164, 2.744], [6.893, 0.797, 5.095], [5.313, 4.672, 2.936], [4.891, 9.005, 10.06], [4.445, 4.368, 7.694], [2.068, 8.951, 9.767], [3.294, 0.605, 7.994], [6.915, 0.019, 1.713], [0.364, 3.346, 4.752], [5.945, 9.726, 7.462], [9.553, 0.545, 2.589], [10.373, 7.67, 8.402], [8.984, 5.697, 6.508], [9.502, 0.066, 5.614], [5.073, 6.083, 0.201], [1.72, 8.885, 7.199], [9.814, 10.043, 10.461], [7.957, 6.329, 2.566], [4.103, 0.71, 0.208], [9.822, 8.533, 2.358], [7.372, 3.589, 0.931], [3.033, 7.85, 1.793], [8.365, 5.906, 9.833], [6.134, 2.041, 3.041], [0.162, 7.002, 0.429], [8.075, 8.23, 6.871], [0.206, 5.65, 3.745], [3.741, 7.266, 6.723], [0.126, 4.373, 9.391], [3.427, 4.033, 5.334], [6.082, 6.796, 8.394], [2.757, 3.274, 9.477], [7.892, 9.131, 4.172], [2.636, 9.208, 4.382], [6.204, 3.322, 5.48], [0.109, 0.984, 7.83], [6.212, 6.369, 5.56], [1.483, 1.119, 10.084], [2.625, 4.866, 1.16], [1.861, 10.52, 1.845]], "Sn": [[7.118, 2.593, 7.221], [3.606, 2.508, 7.024], [9.943, 6.558, 2.256], [4.035, 6.079, 2.053], [2.064, 7.696, 5.505], [4.641, 3.058, 4.052], [8.947, 4.025, 10.286], [7.759, 10.076, 6.341], [4.062, 4.813, 9.593], [1.539, 10.404, 8.511], [2.743, 0.493, 3.669], [5.1, 0.172, 8.967], [3.264, 9.473, 0.71], [10.015, 9.729, 3.947], [5.654, 7.89, 6.734], [0.026, 1.735, 5.935], [6.268, 10.293, 3.548], [0.106, 0.862, 0.982], [2.905, 2.395, 0.681], [6.22, 1.88, 0.961]], "Zn": [[9.401, 4.691, 4.981], [7.668, 5.696, 7.933], [1.519, 4.554, 5.804], [8.673, 0.596, 9.435], [8.45, 9.556, 1.246], [0.878, 2.706, 8.872], [4.49, 5.521, 5.949], [0.391, 3.782, 2.845], [6.92, 7.278, 3.968]]}}, "run_times": ["melt and quench on the learned potential PET-MAD-S 1.6 (with VASP's single points, to correct its pressure), 6 runs (98 to 103 atoms): 2,459 to 4,750 s each on 16 vCPUs (AMD EPYC, Intel Xeon).", "r²SCAN+rVV10 relaxation in VASP, 6 runs (98 to 103 atoms): 599 to 4,884 s each on 16 vCPUs (AMD EPYC, Intel Xeon).", "r²SCAN response to a field in VASP, 4 runs (98 to 103 atoms): 2,396 to 3,598 s each on 16 vCPUs (AMD EPYC).", "r²SCAN+rVV10 force constants in VASP, 4 runs (98 to 103 atoms): 1,237 to 1,910 s each on 16 vCPUs (AMD EPYC, Intel Xeon).", "r²SCAN+rVV10 elastic constants in VASP, 6 runs (98 to 103 atoms): 2,168 to 2,970 s each on 16 vCPUs (AMD EPYC, Intel Xeon).", "HSE06 levels in VASP, 4 runs (98 to 103 atoms): 225 to 386 s each on 16 vCPUs (AMD EPYC).", "r²SCAN optical spectrum in VASP, 4 runs (98 to 103 atoms): 1,798 to 5,787 s each on 16 vCPUs (AMD EPYC)."]}